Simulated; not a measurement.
{"formula": "BN", "space_group": "P6_3/mmc", "property": "point defect", "of": {"defect": "interstitial F"}, "method": {"name": "DD-RSH-CAM supercell at one k-point, with the atoms relaxed from where r²SCAN+rVV10 left them after a search in PBEsol, and corrected for its size, with r²SCAN+rVV10's changes of energy in a larger supercell of 200 atoms", "program": "VASP 6.6.1, with our DFT code for the band gap and the permittivities, and pydefect 0.10.1 for the correction", "known_error": "This sort of defect wasn't checked systematically, but donors' levels deeper than 0.1 eV were 0.4 eV from measured ones on average, and anion vacancies' 0.2 eV; those tests had no larger supercell and no relaxation in the hybrid. This method failed a later check on impurities of many sorts, though it would have passed without the cases in Ge. It missed 6 of 24 measured levels, and we allowed at most a fifth. With each missed one put at a band edge, it was off by 19% of the gap on average, and a guess of mid-gap by 28%. That leaves out 82 more, which it hadn't settled or hadn't been run for. Of the 17 in hosts other than Ge it missed 3, and was off by 14%, against that guess's 25%."}, "notes": ["Charges from +3 to −1 were calculated, in a supercell of 96 atoms whose images lie 9.9 Å apart. There, at one mean-value k-point, away from Γ, VASP relaxed 15 defect structures with PBEsol, and then, with r²SCAN+rVV10, the best at each charge that the defect held. A relaxation stops, often at its first step in the second functional, once it is predicted to gain under 4 meV more in the first or 8 meV in the second, and that gain is counted. One that runs out of steps may have up to 50 meV left. The size correction (after Kumagai and Oba) uses a static permittivity of 3.2 to 6.3 by axis.", "Each charge's spin was chosen at a k-point that splits degenerate levels, and in PBEsol unless another came close there, so a higher one may be the true one. Only its likeliest places were calculated, so a lower one may have been missed. Only the nearest neighbours are listed, so longer bonds may be left out.", "The remaining notes are on the crystal's structure and ground state.", "The gap in r²SCAN+rVV10 is typically 20 to 30% too narrow, by our tests."], "structure": {"cell": {"a": 2.501, "c": 6.526}, "sites": [["B", "2c", "1/3", "2/3", 0.25], ["N", "2d", "1/3", "2/3", 0.75]], "relaxed_in": "r²SCAN+rVV10", "starting_structure": "a measured one from the Crystallography Open Database"}, "values": {"host_band_gap_eV": 6.74, "stable_charges": [0, -1], "further_charges_may_be_stable": true, "transition_levels": [{"charges": "0/-1", "above_valence_band_eV": 1.58, "below_conduction_band_eV": 5.16}], "capture_of_a_carrier": {"charge_before": 0, "captures": "electron", "zero_phonon_line_eV": 5.16, "relaxation_energy_eV": 0.95, "mean_phonon_energy_meV": 127, "huang_rhys_factor": null, "classical_barrier_to_nonradiative_capture_eV": 4.64, "emission_peak_if_radiative_eV": 4.21, "emission_width_at_300_K_eV": 0.83}}, "ground_state": {"method": "r²SCAN+rVV10", "program": "our DFT code", "energy_above_hull_meV_per_atom": 0, "magnetic_order": "none"}, "notes_on_the_results": {"notes": ["VASP then relaxed the perfect cell and five of the defect's structures in DD-RSH-CAM, on the same lattice but without dispersion forces. The perfect cell's atoms hardly moved. The valence-band top is the perfect cell's highest level, moved by r²SCAN's step from its k-point to the true top, and the gap of 6.7 eV is DD-RSH-CAM's by our DFT code. DD-RSH-CAM's share of exact exchange falls from 100% at short range to 26% at long range, which is the inverse of the crystal's electronic permittivity, and is half way between at 0.3 Å.", "With r²SCAN+rVV10, VASP also relaxed the states that are stable or nearly so in a larger supercell, of 200 atoms whose images lie 12.5 Å apart, and corrected them likewise. That changed their energies by −0.04 eV at 0 and −0.02 eV at −1. DD-RSH-CAM wasn't run in that cell, and its energies at those charges are given the same changes.", "As the Fermi level rises through the gap, the defect's charge goes from 0 to −1. (0/−1) lies 1.58 eV above the valence-band top and 5.16 eV below the conduction-band bottom. No positive state was found to be stable in the gap (but no starting structure put a second hole into the first one's distortion).", "Counting from the valence-band top, the study from r²SCAN+rVV10's energies, in HSE06's gap of 5.5 eV, has (0/−1) at 1.44 eV. That puts (0/−1) 4.08 eV below HSE06's conduction-band bottom. That study's energy at a charge of 0 isn't plain r²SCAN's, whose self-interaction tends to spread a carrier. The trapped hole's energy is taken from its orbital, as calculated in the same structure without that carrier.", "At a charge of −1, it has 1 B at 1.42 Å. At a charge of 0, with one unpaired electron and 57% of the atoms' spin on one N, it has 1 B at 1.44 Å.", "The defect's own relaxation in DD-RSH-CAM gained 0.11 eV at 0 and 0.04 eV at −1. With self-interaction taken out, the study in r²SCAN traps a hole 1.44 eV from the valence-band top, at a charge of 0. Methods can differ by half an eV or more on such a carrier, even on one structure.", "At a charge of 0 the defect can capture an electron from the conduction-band bottom, which frees 5.16 eV. The atoms then move, by 2.4 amu^½ Å in mass-weighted distance, and give 0.95 eV to phonons, so the emission peaks at 4.21 eV. Of that relaxation, 0.14 eV is the correction for the cell's size, mostly for the ions' polarisation beyond it. The motion and its forces are only those within the cell. By the forces that set off that motion, the phonons' mean energy is 127 meV, and so the Huang–Rhys factor is 7.5. That makes the band 0.82 eV wide at half its height in the cold, and 0.83 eV at 300 K. The two states' parabolas cross 4.6 eV up, which is the classical barrier to capture without light. Any error in DD-RSH-CAM's gap passes into these energies. Stiff modes rule the phonons' mean energy, and far softer ones the atoms' motion, so that Huang–Rhys factor can't be trusted. This hybrid's light wasn't checked against measurement.", "These further numbers aren't settled. States at a charge of +3 and +1 aren't counted, since a carrier is held only weakly or loosely, and a distortion that wasn't calculated might trap it. If they are counted, then by DD-RSH-CAM's own states, at +3, +1, 0 and −1, the uncounted state at a charge of +1 misses being stable by 0.27 eV, and the uncounted state at a charge of +3 misses being stable by 1.52 eV. The energy of so spread a hole depends on the cell. At its one k-point, the perfect crystal's highest filled level lies 0.04 eV below the valence-band top, and the hole gains up to 0.48 eV by exchange with itself.", "The functionals r²SCAN+rVV10, HSE06 and DD-RSH-CAM agree that this defect can turn negative (an acceptor level), and that it is stable at a charge of 0 and −1. A level counts here however deep it is, and needn't dope the crystal. Further charges may be stable in each. The one level that can be compared is (0/−1): r²SCAN+rVV10, HSE06 and DD-RSH-CAM put it 26%, 16% and 23% of the way up their gaps, and differ by 10% of the gap. These results aren't independent: each hybrid starts from r²SCAN+rVV10's structures and spins and tries no other charge, and r²SCAN+rVV10 takes HSE06's band edges.", "Across a series of dopants between the atoms in this crystal, r²SCAN+rVV10, HSE06 and DD-RSH-CAM agree on the trend of the levels that all three give as values. Among 7 dopants, 41 pairs of those levels have the same charges and lie at least 5% of the gap apart in some functional, and all three put 41 of these pairs in the same order. That leaves out any level that one of them doesn't settle, on which they may agree less. On whether a dopant can turn positive, negative, both or neither anywhere in the gap, they agree for 7 of the 7 whose stable charges all three give."]}, "run_times": {"this_property": ["Our DFT code, r²SCAN DFPT permittivity and Born charges with their ground state (4 atoms, 324 k-points, further k-points of its own for the field's response): 16 s on 4 vCPUs (Intel Xeon).", "Our DFT code, RPA@r²SCAN dielectric matrix at one q-point with its ground state (4 atoms, 18 k-points, 317 empty bands, 150 eV screening cutoff): 2 s on 4 vCPUs (AMD EPYC).", "Our DFT code, DD-RSH-CAM single point (4 atoms, 192 k-points): 3 s on 16 vCPUs (AMD EPYC).", "Our DFT code, DD-RSH-CAM's screened stand-in single point with band energies (4 atoms, 192 k-points, bands at 6 k-points): 11 s on 16 vCPUs (AMD EPYC).", "Our DFT code, r²SCAN single point, 2 runs (4 atoms): 3 s (324 k-points) and 7 s (1,350 k-points) on 4 vCPUs.", "Our DFT code, r²SCAN single point with band energies, 4 runs (4 atoms): from 2 s (720 k-points, bands at 4 k-points) to 4 s (324 k-points, bands at 140 k-points) on 4 vCPUs, summing to 12 s.", "Our DFT code, HSE06 single point with band energies (4 atoms, 192 k-points, bands at 6 k-points): 12 s on 16 vCPUs (AMD EPYC).", "Our DFT code, r²SCAN DFPT Γ-point phonons, permittivity and Born charges with their ground state (4 atoms, 324 k-points, further k-points of its own for the field's response): 8 s on 4 vCPUs (Intel Xeon 6975P-C).", "pydefect, finite-size charge corrections, 28 runs: 2 to 5 s each on 4 vCPUs (AMD EPYC), summing to 73 s.", "Its runs, timed or not, include those on the perfect crystal, and the semilocal search for the defect's structures."]}}